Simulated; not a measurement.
{"material": "amorphous SiO₂/largely crystalline HfO₂ with an oxide layer of 75% Be and 25% Mg", "family": "dipole layers between amorphous silica and largely crystalline hafnia", "design": {"dopant": "Be", "codopant": "Mg", "share": 25}, "added_cations_1e14_per_cm2": {"Be": 5.44, "Mg": 1.81}, "method": "Learned potentials made this structure. NEP89 quenched the two films, and PET-MAD relaxed them, and then, with every mass set to 25 u, melted the middle of the stack at 5000 K, held it at 3200 K for 4.5 ps, cooled it to 1400 K in 9 ps and then to 100 K, and relaxed it. r²SCAN at 500 eV (PAW, Γ point, dipole correction) then relaxed it for up to 12 steps, towards 0.12 eV/Å. Atoms tagged 0 stayed where the potentials put them, and those tagged 2 moved as one body. The undoped stacks' and crystalline oxides' values were calculated beforehand in the DFT code, with the same PAW files. A threshold shift is the vacuum step of a blank, which is the same stack with a layer of HfO₂, less this stack's.", "check_against_measurements": "This method missed its check: for six elements, differences between mean shifts were 0.32 V off, where 0.25 was allowed and predicting no change gives 0.44. That supports a large change's direction, and not its size. The other quantities are unchecked. No measured shift was compared for Be.", "limits": "There is no silicon channel, gate metal or fixed charge, and the layer was put at the interface by hand. The potentials have no explicit long-range electrostatics. PET-MAD's energies favour large dipoles more than r²SCAN's do, so it probably exaggerates differences between layers. The slab's free faces can set its gap. The melt's height is fixed by an assumed volume for each oxide, which the added thickness mostly repeats.", "note": "This is one small glass. Its step scatters from glass to glass by 0.6 to 1.2 V, depending on the layer, so only the mean of many is a prediction. A state's shares are as the DFT code divides it among the atoms, and another division would give other shares.", "zero_of_the_shifts": "The blank only adds HfO₂ to HfO₂, which should shift nothing, yet its vacuum step lies 0.26 ± 0.05 V from that of the stack with no layer, for an unknown cause. So the zero of these shifts is unsure by about that much, and those from the blank were mostly more negative than the measured ones.", "threshold_shift_of_all_cells_V": {"mean": 0.016, "standard_error": 0.08, "cells": 127, "mean_from_the_stack_with_no_layer": 0.277}, "r2SCAN": {"vacuum_step_hafnia_less_silica_eV": -1.842, "slab_gap_eV": 3.863, "highest_filled_state_shares": {"O": 0.95, "Si": 0.0, "Hf": 0.03, "Be": 0.02, "Mg": 0.0}, "lowest_empty_state_shares": {"O": 0.39, "Si": 0.0, "Hf": 0.61, "Be": 0.0, "Mg": 0.0}, "threshold_shift_V": 0.224, "largest_force_left_eV_per_angstrom": 0.071, "dopants": {"Be": {"effective_coordination_number": 3.27, "oxygen_bond_angstrom": 1.588, "share_of_its_oxygens_on_Si": 0.29, "share_of_its_oxygens_on_Hf": 0.71}, "Mg": {"effective_coordination_number": 3.85, "oxygen_bond_angstrom": 2.011, "share_of_its_oxygens_on_Si": 0.5, "share_of_its_oxygens_on_Hf": 0.83}}, "Si_O_Si_bridges": 40, "oxygens_on_one_Si": 16, "O_O_bonds": 0}, "structure_from_the_learned_potentials": {"cell_angstrom": [10.5, 10.5, 28.0], "elements": "O O O O Si O Si O O O O O Si O O Si Si Si O Si Si O O O Si O Si O O Si O O O Si O O O O O Si Si O O Si O O O O O Si Si O O O O O O Si Si O Si O O O Si Si O O Si O O Si O O Hf Hf O O O O O O O O O Hf Hf O Hf O Hf Hf Hf Hf O O Hf O Hf O O O O O O O O Hf Hf O Hf Hf Hf O O O Hf O O O O O O Hf O Hf O O O O O O Hf Hf O O O Hf O O O O Hf Hf Be O Be O Be O O Be O O Be Mg Be Mg O O", "tags": "1011000011011110101110010000111011011111000100010111010000001110010100101121121211222112121112222122121112122222112222212112111112122121111222121111111111111111", "positions_angstrom": [[4.305, 8.708, 9.964], [8.443, 6.073, 7.956], [7.466, 5.621, 15.312], [5.285, 10.16, 12.06], [9.724, 2.888, 8.438], [2.887, 0.908, 8.142], [4.263, 3.494, 7.11], [10.034, 6.24, 5.947], [0.573, 9.409, 10.341], [1.25, 10.025, 12.932], [4.219, 4.968, 6.443], [10.283, 6.499, 10.36], [3.509, 1.796, 9.362], [4.751, 6.178, 10.673], [3.723, 5.861, 16.337], [7.697, 0.242, 5.968], [2.431, 3.406, 11.661], [8.454, 5.959, 6.323], [7.541, 1.095, 11.88], [1.201, 6.247, 11.184], [8.65, 6.374, 14.504], [3.634, 6.554, 8.305], [2.22, 6.694, 6.141], [9.424, 9.348, 12.592], [1.938, 1.7, 7.056], [7.77, 4.581, 5.733], [6.352, 8.117, 6.227], [4.83, 7.526, 6.083], [7.942, 5.426, 10.432], [5.21, 9.964, 10.453], [6.29, 4.522, 12.24], [3.028, 2.708, 6.354], [8.905, 8.752, 9.065], [9.176, 5.688, 9.409], [8.655, 2.882, 7.25], [8.935, 2.074, 9.638], [3.606, 8.792, 14.685], [6.638, 10.276, 14.2], [2.524, 2.198, 10.567], [8.79, 1.927, 11.26], [7.491, 9.409, 8.611], [9.236, 10.458, 5.524], [0.541, 7.594, 8.041], [0.106, 10.098, 11.768], [6.641, 9.567, 5.495], [3.904, 3.24, 8.702], [10.012, 4.357, 9.072], [6.72, 9.771, 9.947], [6.643, 8.289, 7.81], [3.812, 7.138, 9.829], [7.864, 4.793, 11.924], [10.161, 1.144, 11.606], [7.672, 0.173, 7.602], [1.269, 6.737, 12.753], [0.144, 10.117, 7.809], [0.609, 8.67, 5.64], [5.844, 3.1, 6.939], [0.024, 8.908, 8.889], [0.727, 7.261, 6.441], [7.322, 1.73, 5.415], [3.205, 5.738, 17.907], [1.638, 4.694, 11.057], [2.32, 7.21, 10.493], [1.306, 0.767, 5.884], [0.179, 10.134, 6.178], [6.285, 0.716, 12.885], [0.671, 2.4, 7.857], [8.735, 3.408, 11.96], [3.73, 6.478, 6.707], [7.495, 7.1, 5.681], [4.73, 0.894, 9.866], [7.357, 3.101, 6.322], [5.228, 3.552, 16.95], [4.544, 5.701, 18.828], [7.445, 7.05, 22.156], [1.09, 3.166, 18.483], [9.652, 9.987, 17.036], [8.592, 1.8, 22.584], [5.887, 7.556, 16.527], [8.919, 3.551, 20.771], [8.075, 3.308, 17.079], [4.99, 10.459, 16.713], [3.342, 5.296, 22.582], [0.945, 3.547, 20.579], [0.906, 8.799, 22.537], [9.992, 9.468, 14.489], [9.119, 1.541, 16.999], [8.594, 8.798, 22.585], [6.426, 3.03, 18.415], [6.193, 3.552, 20.572], [0.895, 10.289, 18.368], [3.455, 3.649, 15.769], [8.933, 5.27, 17.255], [7.445, 3.55, 22.158], [3.348, 8.803, 22.581], [6.152, 8.801, 22.526], [4.784, 8.802, 21.051], [1.112, 8.303, 14.999], [10.036, 8.8, 21.062], [3.347, 1.8, 22.58], [2.664, 4.149, 17.752], [3.664, 3.55, 20.764], [8.55, 7.196, 17.653], [2.221, 1.438, 18.556], [7.689, 9.134, 18.771], [3.668, 7.05, 20.771], [1.544, 2.781, 12.841], [4.784, 1.802, 21.051], [7.448, 0.048, 22.158], [0.903, 1.801, 22.539], [10.036, 1.801, 21.063], [2.198, 3.548, 22.161], [3.816, 10.457, 18.32], [10.17, 4.822, 18.74], [8.917, 7.053, 20.766], [6.148, 5.301, 22.528], [2.198, 7.05, 22.162], [6.194, 7.048, 20.57], [0.947, 7.053, 20.578], [6.935, 5.318, 18.028], [3.668, 0.053, 20.764], [10.145, 1.605, 18.828], [0.177, 2.873, 16.672], [2.202, 0.049, 22.163], [2.239, 9.983, 16.832], [6.571, 7.486, 18.495], [8.673, 7.968, 14.713], [2.642, 1.908, 15.375], [4.932, 1.703, 18.975], [0.9, 5.304, 22.53], [2.372, 9.088, 19.11], [8.59, 5.303, 22.581], [4.781, 5.299, 21.053], [5.744, 5.424, 16.203], [6.152, 1.803, 22.525], [5.033, 8.858, 18.958], [7.479, 1.254, 18.349], [0.954, 2.469, 14.657], [10.38, 8.614, 18.989], [8.92, 0.05, 20.772], [0.946, 0.049, 20.582], [6.195, 0.049, 20.572], [5.419, 9.217, 15.37], [10.032, 5.303, 21.057], [4.956, 4.963, 11.484], [5.566, 2.048, 13.354], [1.489, 7.733, 19.14], [9.89, 1.035, 14.975], [7.167, 0.002, 19.226], [1.971, 6.678, 18.146], [3.943, 3.906, 12.084], [5.261, 3.538, 13.199], [1.761, 4.361, 14.98], [8.57, 5.825, 12.984], [2.351, 9.043, 15.657], [1.15, 6.193, 14.692], [9.071, 8.685, 18.021], [2.277, 8.427, 13.193], [9.887, 5.742, 15.407], [4.917, 4.379, 14.576]]}, "structure_after_r2SCAN": {"cell_angstrom": [10.5, 10.5, 28.0], "elements": "O O O O Si O Si O O O O O Si O O Si Si Si O Si Si O O O Si O Si O O Si O O O Si O O O O O Si Si O O Si O O O O O Si Si O O O O O O Si Si O Si O O O Si Si O O Si O O Si O O Hf Hf O O O O O O O O O Hf Hf O Hf O Hf Hf Hf Hf O O Hf O Hf O O O O O O O O Hf Hf O Hf Hf Hf O O O Hf O O O O O O Hf O Hf O O O O O O Hf Hf O O O Hf O O O O Hf Hf Be O Be O Be O O Be O O Be Mg Be Mg O O", "tags": "1011000011011110101110010000111011011111000100010111010000001110010100101121121211222112121112222122121112122222112222212112111112122121111222121111111111111111", "positions_angstrom": [[4.262, 8.731, 9.877], [8.443, 6.073, 7.956], [7.439, 5.304, 15.076], [5.237, 10.06, 12.02], [9.724, 2.888, 8.438], [2.887, 0.908, 8.142], [4.263, 3.494, 7.11], [10.034, 6.24, 5.947], [0.585, 9.396, 10.326], [1.213, 9.888, 12.903], [4.219, 4.968, 6.443], [10.243, 6.496, 10.311], [3.522, 1.782, 9.34], [4.711, 6.227, 10.704], [3.663, 5.542, 16.088], [7.697, 0.242, 5.968], [2.357, 3.408, 11.462], [8.454, 5.959, 6.323], [7.488, 1.022, 11.798], [1.183, 6.18, 11.051], [8.598, 6.174, 14.347], [3.634, 6.554, 8.305], [2.22, 6.694, 6.141], [9.384, 9.17, 12.502], [1.938, 1.7, 7.056], [7.77, 4.581, 5.733], [6.352, 8.117, 6.227], [4.83, 7.526, 6.083], [7.883, 5.324, 10.322], [5.186, 9.946, 10.408], [6.227, 4.391, 12.067], [3.028, 2.708, 6.354], [8.904, 8.762, 9.07], [9.149, 5.667, 9.379], [8.655, 2.882, 7.25], [8.983, 2.016, 9.622], [3.6, 8.51, 14.406], [6.67, 10.153, 14.093], [2.463, 2.11, 10.491], [8.763, 1.842, 11.229], [7.491, 9.409, 8.611], [9.236, 10.458, 5.524], [0.541, 7.594, 8.041], [0.056, 10.001, 11.761], [6.641, 9.567, 5.495], [3.904, 3.24, 8.702], [10.012, 4.357, 9.072], [6.702, 9.749, 9.937], [6.643, 8.289, 7.81], [3.786, 7.161, 9.812], [7.8, 4.686, 11.801], [10.102, 1.055, 11.676], [7.672, 0.173, 7.602], [1.236, 6.496, 12.642], [0.144, 10.117, 7.809], [0.609, 8.67, 5.64], [5.844, 3.1, 6.939], [0.024, 8.908, 8.889], [0.727, 7.261, 6.441], [7.322, 1.73, 5.415], [3.144, 5.34, 17.631], [1.712, 4.694, 10.705], [2.299, 7.267, 10.511], [1.306, 0.767, 5.884], [0.179, 10.134, 6.178], [6.262, 0.61, 12.819], [0.671, 2.4, 7.857], [8.684, 3.322, 11.917], [3.73, 6.478, 6.707], [7.495, 7.1, 5.681], [4.753, 0.908, 9.863], [7.357, 3.101, 6.322], [5.174, 3.204, 16.615], [4.476, 5.262, 18.556], [7.393, 6.66, 21.834], [1.032, 2.81, 18.175], [9.614, 9.621, 16.692], [8.541, 1.41, 22.262], [5.852, 7.235, 16.231], [8.867, 3.162, 20.449], [7.982, 2.969, 16.776], [4.965, 10.074, 16.437], [3.29, 4.907, 22.26], [0.893, 3.158, 20.257], [0.854, 8.41, 22.215], [9.954, 9.215, 14.424], [9.032, 1.241, 16.7], [8.542, 8.408, 22.263], [6.337, 2.686, 18.095], [6.142, 3.162, 20.25], [0.845, 9.928, 18.054], [3.408, 3.32, 15.453], [8.886, 4.898, 16.973], [7.393, 3.16, 21.836], [3.296, 8.414, 22.259], [6.1, 8.412, 22.204], [4.732, 8.412, 20.729], [1.086, 8.032, 14.827], [9.984, 8.411, 20.74], [3.296, 1.411, 22.258], [2.634, 3.746, 17.452], [3.612, 3.16, 20.442], [8.512, 6.824, 17.376], [2.148, 1.078, 18.278], [7.646, 8.791, 18.44], [3.617, 6.661, 20.449], [1.345, 2.925, 12.596], [4.732, 1.412, 20.729], [7.396, -0.341, 21.836], [0.852, 1.412, 22.217], [9.984, 1.411, 20.741], [2.146, 3.159, 21.839], [3.763, 10.087, 18.021], [10.1, 4.463, 18.484], [8.865, 6.664, 20.444], [6.096, 4.911, 22.206], [2.146, 6.66, 21.84], [6.143, 6.659, 20.248], [0.895, 6.663, 20.256], [6.883, 4.966, 17.752], [3.616, -0.337, 20.442], [10.088, 1.238, 18.502], [0.056, 2.643, 16.389], [2.151, -0.34, 21.841], [2.23, 9.713, 16.54], [6.547, 7.132, 18.189], [8.573, 7.755, 14.604], [2.51, 1.638, 14.964], [4.869, 1.331, 18.657], [0.848, 4.915, 22.208], [2.305, 8.698, 18.777], [8.538, 4.913, 22.259], [4.73, 4.91, 20.731], [5.683, 5.116, 15.927], [6.1, 1.413, 22.203], [4.988, 8.481, 18.649], [7.4, 0.902, 18.033], [0.818, 2.282, 14.359], [10.321, 8.245, 18.664], [8.869, -0.34, 20.45], [0.894, -0.341, 20.26], [6.144, -0.34, 20.25], [5.429, 8.903, 15.064], [9.98, 4.914, 20.735], [4.898, 4.922, 11.374], [5.503, 1.93, 13.262], [1.418, 7.35, 18.824], [9.791, 0.809, 14.758], [7.07, -0.361, 18.879], [1.887, 6.246, 17.879], [3.885, 3.83, 11.899], [5.206, 3.4, 12.973], [1.693, 4.106, 14.848], [8.5, 5.76, 12.796], [2.359, 8.765, 15.373], [1.157, 5.961, 14.564], [9.022, 8.316, 17.704], [2.233, 8.225, 12.93], [9.852, 5.505, 15.184], [4.826, 4.219, 14.3]]}, "run_times": ["melt and quench of 2 cells with the learned potential PET-MAD, 64 runs (160 atoms): 1,995 to 9,053 s each on 4 vCPUs (AMD EPYC, Intel Xeon).", "r²SCAN relaxation, 128 runs (160 atoms): 138 to 1,126 s each on 16 vCPUs (AMD EPYC, Intel Xeon).", "HSE06 single point, 4 runs (160 atoms): 583 to 738 s each on 16 vCPUs (Intel Xeon)."]}